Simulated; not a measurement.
{"formula": "AgCuHgSiS4", "space_group": "I-4", "property": "point defect", "of": {"defect": "F on S's site"}, "method": {"name": "r²SCAN supercell at one k-point, searched from several starting structures in PBEsol, corrected for its size, and set against HSE06's band edges", "program": "VASP 6.6.1, with our DFT code for the band edges and the permittivity, and pydefect 0.10.1 for the correction", "known_error": "Twenty donors' levels were 0.15 eV from measured ones on average, but the seven deeper than 0.1 eV were 0.4 off and the worst 1.4; formation energies were 0.5 eV off for Schottky and Frenkel pairs, nearly all in halides, and a like calculation of neutral oxygen vacancies was 0.8 eV off."}, "notes": ["Charges from +1 to −1 were calculated, in a supercell of 48 atoms whose images lie 10.3 Å apart. There, at one mean-value k-point, away from Γ, VASP relaxed ten defect structures with PBEsol, and then, with r²SCAN, the best at each charge that the defect held. A relaxation stops, often at its first step in the second functional, once it is predicted to gain under 4 meV more in the first or 8 meV in the second, and that gain is counted. One that runs out of steps may have up to 50 meV left. The size correction (after Kumagai and Oba) uses a static permittivity of 10.4 to 15.5 by axis.", "F₂ is taken as no richer than at 1000 K and 1 bar, and all else is at 0 K.", "Only the nearest neighbours are listed, so longer bonds may be left out.", "The remaining notes are on the crystal's structure and ground state.", "r²SCAN puts Cu's and Ag's filled d levels too high, so such a compound's gap is typically 0.6 to 1.1 eV too narrow, and can close."], "values": {"host_band_gap_eV": 1.46, "stable_charges": [1, -1], "transition_levels": [{"charges": "+1/-1", "above_valence_band_eV": 1.16, "below_conduction_band_eV": 0.3}], "formation_energy_with_fermi_level_at_valence_band_top_eV": {"+1": 0.09, "0": 1.44, "-1": 2.42}, "formation_energy_with_fermi_level_in_mid_gap_eV": 0.82, "growth_for_these_energies": {"favours_the_defect": "most", "chemical_potentials_from_elements_at_0_K_eV": {"F": -3.89, "S": -0.48}, "in_equilibrium_with": ["the phases into which the crystal would decompose, in its place", "elemental Hg", "solid Cu₂HgSiS₄ from the Materials Project", "solid SiF₄ from the Materials Project", "solid Cu₃SiS₄ from Alexandria"]}}, "structure": {"cell": {"a": 5.574, "c": 10.657}, "sites": [["Ag", "2a", 0, 0, 0], ["Cu", "2b", 0, 0, 0.5], ["Hg", "2c", 0, 0.5, 0.25], ["Si", "2d", 0, 0.5, 0.75], ["S", "8g", 0.197, 0.2662, 0.6277]], "relaxed_in": "r²SCAN", "starting_structure": "a calculated one from the Open Quantum Materials Database"}, "ground_state": {"method": "r²SCAN", "program": "our DFT code", "energy_above_hull_meV_per_atom": 7, "magnetic_order": "none"}, "notes_on_the_results": {"notes": ["Aligned by the mean electrostatic potential, HSE06's valence-band top lies 0.65 eV below r²SCAN's, and its conduction-band bottom 0.19 eV above r²SCAN's, whose gap is 0.62 eV with the supercell's settings. These values leave out spin–orbit coupling, which narrows the ground state's gap by 0.03 eV. Unless it is said below, a deep level stays put while those edges move, so its depth changes by that edge's shift.", "The level (+1/−1) takes more than one electron at once (negative U), and there the charge 0 lies 0.19 eV higher.", "At a charge of +1, it has 1 Si at 1.61 Å, where S had 1 Si at 2.15 Å, 1 Cu at 2.29 Å, 1 Ag at 2.53 Å and 1 Hg at 2.60 Å (of which 1 Ag is now 3.38 Å away, 1 Cu is now 3.31 Å away and 1 Hg is now 3.38 Å away), and lies 0.6 Å off the site. At a charge of −1, it has 1 Si at 1.61 Å and 1 Hg at 2.61 Å, where S had 1 Si at 2.15 Å, 1 Cu at 2.29 Å, 1 Ag at 2.53 Å and 1 Hg at 2.60 Å (of which 1 Ag is now 3.22 Å away and 1 Cu is now 3.03 Å away), and lies 1.0 Å off the site, and one Hg atom has moved 1.4 Å towards the defect's site.", "These energies put the crystal 7 meV per atom above its competing phases of other formulas, which is within the functional's error, so it is taken as level with them, which narrows the chemical potentials' range or fixes them.", "The following capture's numbers are only for information, and aren't settled, since its level may in truth be shallow. At a charge of −1 the defect can capture a hole from the valence-band top, which frees 0.98 eV. The atoms then move, by 6.1 amu^½ Å in mass-weighted distance, and give 0.21 eV to phonons, so the emission peaks at 0.76 eV. Of that relaxation, 0.08 eV is the correction for the cell's size, mostly for the ions' polarisation beyond it. The motion and its forces are only those within the cell. By the forces that set off that motion, the phonons' mean energy is 21 meV, and so the Huang–Rhys factor is 10.0. That makes the band 0.16 eV wide at half its height in the cold, and 0.25 eV at 300 K. The two states' parabolas cross 0.69 eV up, which is the classical barrier to capture without light. Any error in HSE06's gap passes into these energies. This capture is at the level (0/−1), 0.98 eV above the valence-band top and 0.49 eV below the conduction-band bottom. That isn't among the levels above, since the state at a charge of 0 misses being stable by 0.19 eV where it comes nearest. In that state, with one unpaired electron, it has 1 Si at 1.62 Å and 1 Hg at 2.67 Å, where S had 1 Si at 2.15 Å, 1 Cu at 2.29 Å, 1 Ag at 2.53 Å and 1 Hg at 2.60 Å (of which 1 Ag is now 2.97 Å away and 1 Cu is now 3.01 Å away), and lies 0.8 Å off the site, and one Hg atom has moved 1.0 Å towards the defect's site."]}, "run_times": {"this_property": ["Our DFT code, r²SCAN single point (8 atoms, 4×4×4 k-mesh): 6 s on 4 vCPUs (AMD EPYC).", "Our DFT code, HSE06 single point with band energies (8 atoms, 5×5×5 k-mesh, bands at 2 k-points): 60 s on 16 vCPUs (AMD EPYC).", "Our DFT code, r²SCAN single point with band energies (8 atoms, 128 k-points, bands at 4 k-points): 11 s on 4 vCPUs (AMD EPYC).", "Our DFT code, r²SCAN DFPT Γ-point phonons, permittivity and Born charges with their ground state (8 atoms, 245 k-points, 980-point k-mesh for the density and further k-points of its own for the field's response): 62 s on 16 vCPUs (AMD EPYC).", "pydefect, finite-size charge corrections, 10 runs: 2 to 3 s each on 4 vCPUs, summing to 21 s.", "Its runs, timed or not, include those on the perfect crystal, and any on an element, but not those behind its hull of competing phases."]}}